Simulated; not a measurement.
{"formula": "La2Pt6P", "space_group": "C2/m", "property": "plasma frequency and Fermi velocity", "method": {"name": "r²SCAN", "program": "The DFT code and BoltzTraP2 26.3.1", "known_error": "In our tests on 28 metals, its plasma frequencies missed the measured ones by 13% in the median and were mostly too high, most of all in the magnets Fe and FeSn, at 1.7 and 2.6 times the measured."}, "notes": ["BoltzTraP2 interpolated the bands from 889 irreducible k-points. The sums over the Fermi surface are at 300 K, without spin–orbit coupling. The plasma frequency is Drude's, unscreened. All electrons are taken to have one mean free path λ, which isn't calculated. Correlations that make electrons heavier are left out."], "values": {"plasma_frequency_eV": 3.3, "rms_fermi_velocity_1e5_m_per_s": 4.95, "resistivity_times_mean_free_path_1e-16_ohm_m2": 23.8, "lowest_plasma_frequency_eV": 2.82, "highest_plasma_frequency_eV": 3.83, "resistivity_times_mean_free_path_along_best_axis_1e-16_ohm_m2": 17.7, "resistivity_times_mean_free_path_along_worst_axis_1e-16_ohm_m2": 30.3}, "structure": {"cell": {"a": 9.88, "b": 5.698, "c": 6.156, "beta": 104.18}, "sites": [["La", "4i", 0.3633, 0, 0.1577], ["Pt", "4i", 0.1193, 0, 0.703], ["Pt", "8j", 0.1384, 0.2495, 0.3078], ["P", "2a", 0, 0, 0]], "relaxed_in": "r²SCAN", "starting_structure": "a calculated one from the Alexandria database"}, "ground_state": {"method": "r²SCAN", "program": "dft", "energy_above_hull_meV_per_atom": 113, "magnetic_order": "none"}, "notes_on_the_results": {"notes": ["The plasma frequency is 3.83 eV at 4° from the normal to the bc plane, 3.17 along b and 2.82 at 4° from c, with a root mean square of 3.30. On their own k-mesh, these sums have 0.32 states per eV and atom at the Fermi level.", "The resistivity times λ is 17.7 × 10⁻¹⁶ Ω m² at 6° from the normal to the bc plane, 27.4 along b and 30.3 at 6° from c, with a harmonic mean of 23.8."]}, "run_times": {"this_property": ["r²SCAN single point with band energies, 5 runs (9 atoms, 288 k-points): from 9 s (bands at 129 k-points) to 51 s (bands at 320 k-points) on 16 vCPUs, summing to 2.1 min.", "BoltzTraP2, band interpolation and Boltzmann transport, 3 runs (9 atoms, 5 bands): from 3 s (355 irreducible k-points) to 6 s (889 irreducible k-points) on 4 vCPUs (AMD EPYC), summing to 13 s.", "Together these used 35 vCPU-minutes."]}}